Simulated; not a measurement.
{"series": "CdBr₂ on one layer, parallel, on a common lattice", "what_changes": "the lower layer", "about": "These values are gathered from the members' own records, and the series may have further members that aren't given here. A pair of members is compared in the methods that have both. The methods disagree on it if two put it in opposite orders, each by more than any stated margin, and it's otherwise too close to tell if one is within that margin. Signs are counted likewise. A percentage is null where the mean size is within the margin. Agreement between methods doesn't show that they're right.", "quantities": [{"quantity": "the barrier to sliding out of the lower hollow, in meV per cell"}, {"quantity": "the binding energy, in meV/Å²"}, {"quantity": "the spacing in the lower hollow, in Å", "methods_and_checks": ["Plane-wave PAW DFT in VASP, for free-standing layers with static nuclei, each in its method's own structure. Any values in HSE06 or the RPA are instead single points on the r²SCAN+rVV10 structures. Each layer's type of structure is assumed, and it may never have been made in that form. r²SCAN+rVV10's steps are 10% off measured ones in bilayers and 20% in thicker stacks, for BN and dichalcogenides. It puts MoS₂'s above those of WS₂, MoSe₂ and WSe₂, where the one study of all four puts it lowest. Barriers, binding energies and gaps weren't checked against measurements, and the one wall's width that was is 51% too large. "], "members": [{"member": "CdBr₂", "r²SCAN+rVV10": 3.192, "LDA": 3.013}, {"member": "InSe", "r²SCAN+rVV10": 3.187, "LDA": 2.994}], "agreement": {"margin": 0.005, "all methods": {"on_each_member's_sign": {"agree": 2, "disagree": 0}, "on_each_pair's_order": {"agree": 0, "disagree": 0, "too_close_to_tell": 1}}, "LDA against r²SCAN+rVV10": {"on_each_member's_sign": {"agree": 2, "disagree": 0}, "on_each_pair's_order": {"agree": 0, "disagree": 0, "too_close_to_tell": 1}, "mean_difference": -0.186, "mean_absolute_difference_as_percent_of_the_mean_size": 5.8, "mean_absolute_difference_in_changes_between_members_as_percent_of_their_mean_size": 280.0}}}, {"quantity": "the gap in the hollow that is lower in r²SCAN+rVV10, in eV", "methods_and_checks": ["Plane-wave PAW DFT in VASP, for free-standing layers with static nuclei, each in its method's own structure. Any values in HSE06 or the RPA are instead single points on the r²SCAN+rVV10 structures. Each layer's type of structure is assumed, and it may never have been made in that form. r²SCAN+rVV10's steps are 10% off measured ones in bilayers and 20% in thicker stacks, for BN and dichalcogenides. It puts MoS₂'s above those of WS₂, MoSe₂ and WSe₂, where the one study of all four puts it lowest. Barriers, binding energies and gaps weren't checked against measurements, and the one wall's width that was is 51% too large. "], "members": [{"member": "CdBr₂", "r²SCAN+rVV10": 3.702, "LDA": 2.988, "HSE06": 4.306}, {"member": "InSe", "r²SCAN+rVV10": 1.999, "LDA": 1.599, "HSE06": 2.373}], "agreement": {"margin": 0.02, "all methods": {"on_each_member's_sign": {"agree": 2, "disagree": 0}, "on_each_pair's_order": {"agree": 1, "disagree": 0}}, "LDA against r²SCAN+rVV10": {"on_each_member's_sign": {"agree": 2, "disagree": 0}, "on_each_pair's_order": {"agree": 1, "disagree": 0}, "mean_difference": -0.557, "mean_absolute_difference_as_percent_of_the_mean_size": 19.5, "mean_absolute_difference_in_changes_between_members_as_percent_of_their_mean_size": 18.4}, "HSE06 against r²SCAN+rVV10": {"on_each_member's_sign": {"agree": 2, "disagree": 0}, "on_each_pair's_order": {"agree": 1, "disagree": 0}, "mean_difference": 0.489, "mean_absolute_difference_as_percent_of_the_mean_size": 17.2, "mean_absolute_difference_in_changes_between_members_as_percent_of_their_mean_size": 13.5}}}]}